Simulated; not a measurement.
{"formula": "NaLiThS3", "space_group": "P2_1/m", "property": "Bader charges", "method": {"name": "r²SCAN, with Bader's analysis of the density", "program": "our DFT code", "known_error": "In our tests on over 100 crystals, our DFT code's and VASP's mean charges of an element differed by 0.01 e in the median, and by about 0.3 e at most, in perchlorates, where our DFT code's match a calculation with all the electrons."}, "notes": ["Sites are numbered by element in the order of the structure's list, and are given only where an element's atoms differ by 0.05 e or more.", "A Bader charge is not an oxidation state: in a salt it's usually smaller, and in an alloy it also counts how the atoms share the space.", "Our own script averages the atoms' charges, and gives any maximum of the density on a bond between two like atoms of a non-metal or metalloid to those atoms.", "The values leave out spin–orbit coupling.", "The remaining notes are on the crystal's structure and ground state.", "The gap in r²SCAN is typically 20 to 30% too narrow, by our tests."], "caution": "The crystal's structure or ground state is in some doubt; see the notes after the results.", "structure": {"cell": {"a": 6.984, "b": 4.144, "c": 9.566, "beta": 91.3}, "sites": [["Na", "2e", 0.0857, 0.25, 0.1798], ["Li", "2e", 0.8083, 0.25, 0.4811], ["Th", "2e", 0.4071, 0.25, 0.8076], ["S", "2e", 0.0803, 0.25, 0.6591], ["S", "2e", 0.4362, 0.25, 0.3364], ["S", "2e", 0.7261, 0.25, 0.009]], "relaxed_in": "r²SCAN", "starting_structure": "a calculated one from the Alexandria database"}, "values": {"mean_charges_e": {"Na": 0.86, "Li": 0.91, "Th": 2.36, "S": -1.38}, "charges_of_unlike_sites_e": {"S1": -1.46, "S2": -1.32, "S3": -1.36}, "mean_basin_volumes_Å3": {"Na": 9.4, "Li": 4.1, "Th": 20.9, "S": 34.6}}, "ground_state": {"method": "r²SCAN", "program": "our DFT code", "energy_above_hull_meV_per_atom": 47, "magnetic_order": "none"}, "notes_on_the_results": {"notes": ["The remaining notes are on the crystal's structure and ground state.", "The crystal's relaxation moved far from the starting structure."]}, "run_times": {"this_property": ["Our DFT code, r²SCAN single point with Bader charges (12 atoms, 144 k-points): 23 s on 4 vCPUs (Intel Xeon)."]}}